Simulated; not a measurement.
{"formula": "La6N3SeS2", "space_group": "C2/m", "property": "orbital make-up of the electronic states", "method": {"name": "r²SCAN, with Löwdin's projections of the states", "program": "our DFT code", "known_error": "In our tests on 61 crystals, our DFT code and VASP agreed within 0.05 eV on a centre and 1 point on a share nine times in ten, but another choice of orbitals often changes a share by 10 to 60% of itself, and typically moves a centre by 0.1 eV, or by 0.3 for an early metal's d and 0.7 for a metal's p."}, "notes": ["Our DFT code projects the states on free atoms' orbitals, made orthogonal by Löwdin's method, and our own script averages over energy, so counts and shares are approximate.", "A shell's centre is the mean energy of the middle 80% of its filled states, over all its element's atoms, and its marks are the means around their 10% and 90% points. Its count includes its share of the bonds, so a formally empty shell has one too.", "What a shell has below the lowest energy that is counted, as in the 2s bands of N, O and F, is left out, so its count can be short.", "Energies are from the Fermi level, and states are counted down to −12 eV. A shell may have gaps between its marks, so its centre is a mean and needn't be a level. Weight in a distant band can pull a mark far out, and the centre too.", "Densities of states are of both spins, and are converged to about 5%, except beside narrow peaks and in dips. Those at the Fermi level are averaged over about 0.1 eV, so beside a steep edge they take in its tail.", "The rest of the states lies in shells that aren't named, such as most elements' outer s, or in no orbital, as between the atoms. Most metals' empty p shells aren't projected on, so their neighbours' counts and shares take in part of that weight.", "The d shell of La is wide enough to take in part of the neighbours' states, so its weight in the filled states and at the Fermi level can be too high.", "The f shell of La is empty in the free atom, so its count is mixed in from other states, and its weight in the filled states and at the Fermi level depends much on the projection.", "These states are calculated without spin–orbit coupling, which would split Se 4p."], "structure": {"cell": {"a": 17.581, "b": 3.905, "c": 8.114, "beta": 106.37}, "sites": [["La", "4i", 0.1592, 0, 0.1034], ["La", "4i", 0.1776, 0, 0.5643], ["La", "4i", 0.4911, 0, 0.7777], ["N", "2a", 0, 0, 0], ["N", "4i", 0.3322, 0, 0.6689], ["Se", "2c", 0, 0, 0.5], ["S", "4i", 0.3335, 0, 0.1672]], "relaxed_in": "r²SCAN", "starting_structure": "a calculated one from the Alexandria database"}, "values": {"filled_shells": {"La 5d": {"electrons_per_atom": 1.6, "centre_eV": -2.8, "lower_mark_eV": -4.6, "upper_mark_eV": -0.3}, "La 4f": {"electrons_per_atom": 0.2, "centre_eV": -2.58, "lower_mark_eV": -4.2, "upper_mark_eV": -0.3}, "N 2p": {"electrons_per_atom": 4.0, "centre_eV": -2.73, "lower_mark_eV": -3.7, "upper_mark_eV": -2.3}, "Se 4p": {"electrons_per_atom": 4.4, "centre_eV": -3.91, "lower_mark_eV": -4.8, "upper_mark_eV": -2.6}, "S 3p": {"electrons_per_atom": 4.6, "centre_eV": -4.14, "lower_mark_eV": -4.8, "upper_mark_eV": -2.8}}, "states_at_the_fermi_level_per_eV_per_atom": 0.41, "mean_states_per_eV_per_atom_in_ranges_from_the_fermi_level": {"−1.5 to 0 eV": 0.17, "−0.3 to 0 eV": 0.38, "0 to 0.3 eV": 0.39, "0 to 1.5 eV": 0.48}, "shares_at_the_fermi_level_percent": {"La 5d": 78, "La 4f": 12, "N 2p": 3, "S 3p": 3, "Se 4p": 1, "the rest": 3}, "states_at_the_fermi_level_per_eV_per_atom_of_its_element": {"La 5d": 0.64, "La 4f": 0.097, "N 2p": 0.055, "Se 4p": 0.068, "S 3p": 0.064}}, "ground_state": {"method": "r²SCAN", "program": "our DFT code", "energy_above_hull_meV_per_atom": 17, "magnetic_order": "none"}, "notes_on_the_results": {"notes": ["Within 1.5 eV of the Fermi level the density of states, per eV and atom and averaged over about 0.1 eV, is highest (0.77) at the upper end of that range. Unaveraged, it is under 0.002, as in a gap or a very light band, from about −2.07 to −1.22 eV."]}, "run_times": {"this_property": ["Our DFT code, r²SCAN single point with density of states (12 atoms, 405 k-points, 2,601-point k-mesh for the density of states): 1.7 min on 16 vCPUs (AMD EPYC)."]}}